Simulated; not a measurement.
{"formula": "Y6AgAl2", "space_group": "Immm", "property": "magnetic ground state among collinear orders", "method": {"name": "r²SCAN", "program": "dft", "known_error": "On metals with no moment on V to Ni or in an f shell in our tests, it told rightly whether a magnet has a net moment or is an antiferromagnet in 4 of 7, gave moments to 7 of 18 that have no magnetic order, and made weak magnets' moments several times too large. Its competing phases and elements may have used any of our builds. Put on one zero, their energies agreed within 0.13 meV per atom in nine of ten, but about one magnetic run in fifty ended in another state."}, "notes": ["The moments are spins alone, and a site's is that within a sphere whose radius is about 0.4 of its atom's shortest bond.", "A label such as Y1 counts that element's sites, in the structure's order.", "The polarisation is averaged over about 0.1 eV."], "caution": "Some of these results are doubtful; see the notes after them.", "values": {"magnetic_order": "ferromagnetic", "kind_of_order_is_decided_in_this_method": false, "net_moment_μB_per_formula_unit": 0.82, "magnetisation_T": 0.038, "site_moments_μB": {"Y1": 0.04, "Y2": 0.07, "Ag2": 0.06}, "spin_polarisation_at_fermi_level_percent": 8, "list_of_orders": [{"order": "parallel spins", "energy_meV_per_magnetic_atom": 0}, {"order": "no moments", "energy_meV_per_magnetic_atom": 2.1}]}, "structure": {"cell": {"a": 9.688, "b": 9.941, "c": 10.425}, "sites": [["Y", "8l", 0, 0.2932, 0.3244], ["Y", "8m", 0.1946, 0, 0.2527], ["Y", "8n", 0.1772, 0.268, 0], ["Ag", "2a", 0, 0, 0], ["Ag", "2c", 0.5, 0.5, 0], ["Al", "4e", 0.3587, 0, 0], ["Al", "4j", 0.5, 0, 0.3774]], "relaxed_in": "r²SCAN", "starting_structure": "a calculated one from the Alexandria database"}, "ground_state": {"method": "r²SCAN", "program": "dft", "energy_above_hull_meV_per_atom": 41}, "notes_on_the_results": {"notes": ["By their coarse meshes of k-points, the list's energies can be several meV off.", "The magnetic order is undecided, since the lowest states are too close to rank with confidence. One of them has no moments, and the values are for another. DFT often gives a metal weak moments that the real one lacks, so this one's may not be real.", "No state is clearly lower than this one, of those found from eight collinear starts. The list's distances and energies, per magnetic atom, are from rougher runs with fewer k-points, on the structure relaxed from parallel spins. With the two compared states relaxed and with the full k-points, the best other state lies 2.8 meV per magnetic atom higher. One rougher run, whose opposed spins are slight within the atomic spheres, ended 0.4 meV per magnetic atom above parallel spins, and isn't counted among the other states. The atoms that count as magnetic here are 2/3 of the Y and half of the Ag."]}}